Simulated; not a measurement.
{"formula": "Pt6SnGe", "space_group": "P4/mmm", "property": "relaxed structure and formation energy", "method": {"name": "r²SCAN", "program": "our DFT code", "known_error": "On alloys and other crystals with few anions or none in our tests, it missed measured formation enthalpies by 0.05 eV per atom and volumes by 1.5% on average. Its competing phases and elements may have used any of our builds. Put on one zero, their energies agreed within 0.13 meV per atom in nine of ten, but about one magnetic run in fifty ended in another state."}, "notes": ["A learned potential took the relaxation's first steps, and DFT finished it. No distortion of lower symmetry was looked for, except any that an order of spins or orbitals brings, so the crystal may be unstable against one.", "The values with spin–orbit coupling rest on a further run, with no atom moved. All the others leave it out. In our tests on six compounds, our DFT code and VASP differed by 0.01 eV per atom on average in the coupling's effect on the formation energy.", "The hull is built from a list of measured and predicted phases of these elements, in the same method. Most of those were relaxed by a learned potential and then loosely by DFT, which in a few left the potential's cell as it was.", "In our tests the cohesive energies of 22 transition metals missed by 0.4 eV per atom on average, and a compound carries its elements' errors in proportion.", "The states at the Fermi level are averaged over about 0.1 eV.", "A label such as Pt1 counts that element's sites, in the structure's order.", "The formation energy is relative to fcc Pt, grey Sn and diamond Ge.", "Our list of phases has no other structure of this formula, so none was compared.", "r²SCAN puts grey tin, the reference for Sn, about 0.1 eV per atom too far below white tin, the metal (against the real difference in Mehl et al., arXiv:2010.07168). So a metal's formation energy can be about 0.1 eV too high for each Sn atom, as our fit to measured intermetallics also finds, with a wide scatter. That changes its energy above the hull only where elemental Sn is a competing phase."], "values": {"formation_energy_eV_per_atom": -0.298, "energy_above_hull_meV_per_atom": 72, "cohesive_energy_eV_per_atom": 5.45, "band_gap_eV": 0.0, "states_at_fermi_level_per_eV_per_atom": 0.32, "unenhanced_sommerfeld_coefficient_mJ_per_K2_per_mol_of_atoms": 0.76, "density_g_per_cm3": 17.93, "volume_Å3_per_atom": 15.76, "magnetic_order": "none", "formation_energy_with_spin_orbit_eV_per_atom": -0.26, "band_gap_with_spin_orbit_eV": 0.0, "states_at_fermi_level_with_spin_orbit_per_eV_per_atom": 0.4, "dimensions_of_bonding": 3, "is_polar": false, "nearest_neighbours_Å": {"Pt–Ge": 2.77, "Pt–Pt": 2.77, "Pt–Sn": 2.82}, "neighbours": {"Pt1": "4 Sn at 2.82 Å and 8 Pt at 2.85 Å [cuboctahedron]", "Pt2": "8 Pt at 2.77 Å and 4 Ge at 2.82 Å [cuboctahedron]", "Pt3": "8 Pt (2 at 2.77, 4 at 2.82 and 2 at 2.85 Å), 2 Ge at 2.77 Å and 2 Sn at 2.85 Å [cuboctahedron]", "Sn": "12 Pt (4 at 2.82 and 8 at 2.85 Å) [cuboctahedron]", "Ge": "12 Pt (8 at 2.77 and 4 at 2.82 Å) [cuboctahedron]"}, "shortest_distances_of_other_pairs_Å": {"Sn–Ge": 3.97, "Sn–Sn": 3.98, "Ge–Ge": 3.98}, "lowest_mixture_of_other_formulas": [{"formula": "Pt5SnGe", "space_group": "P4/mmm", "share_of_atoms": 0.875, "formation_energy_eV_per_atom": -0.422, "structure_is_by_analogy": true}, {"formula": "Pt", "share_of_atoms": 0.125}], "energy_above_that_mixture_meV_per_atom": 72}, "structure": {"cell": {"a": 3.985, "c": 7.941}, "sites": [["Pt", "1a", 0, 0, 0], ["Pt", "1b", 0, 0, 0.5], ["Pt", "4i", 0, 0.5, 0.2573], ["Sn", "1c", 0.5, 0.5, 0], ["Ge", "1d", 0.5, 0.5, 0.5]], "relaxed_in": "r²SCAN", "before_relaxation": {"source": "a calculated one from the Alexandria database", "space_group": "P4/mmm", "cell": {"a": 4.023, "c": 8.01}, "sites": [["Pt", "1a", 0, 0, 0], ["Pt", "1b", 0, 0, 0.5], ["Pt", "4i", 0, 0.5, 0.2573], ["Sn", "1c", 0.5, 0.5, 0], ["Ge", "1d", 0.5, 0.5, 0.5]]}}, "notes_on_the_results": {"notes": ["No lower state came from starting with parallel spins."]}, "run_times": {"relaxation_and_ground_state": ["The learned potential PET-MAD, first guess at the structure, which DFT may not use (8 atoms): 8 s on 4 vCPUs (Intel Xeon).", "Our DFT code, r²SCAN single point, 5 runs (8 atoms): from 8 s (294 k-points, light settings) to 14 s (294 k-points, spin-polarised, light settings) on 4 vCPUs (AMD EPYC), summing to 58 s.", "Our DFT code, r²SCAN relaxation (8 atoms, 294 k-points, 5 steps): 14 s on 4 vCPUs (AMD EPYC).", "Our DFT code, r²SCAN single point with band energies (8 atoms, 384 k-points, bands at 178 k-points): 19 s on 4 vCPUs (AMD EPYC).", "Our DFT code, r²SCAN single point with density of states (8 atoms, 144 k-points, 1,152-point k-mesh for the density of states): 17 s on 4 vCPUs (AMD EPYC).", "Our DFT code, r²SCAN+SOC single point with density of states (8 atoms, 144 k-points, 1,152-point k-mesh for the density of states): 16 s on 16 vCPUs (AMD EPYC).", "Together these used 12 vCPU-minutes."]}}